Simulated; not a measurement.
{"formula": "Li2Ni3F8", "space_group": "C2/m", "property": "effective masses", "method": {"name": "r²SCAN+U without spin–orbit coupling or phonons, as the bare bands' conductivity masses, averaged over each edge's carriers at 300 K", "program": "The DFT code and BoltzTraP2 26.3.1"}, "notes": ["A carrier's mass is the harmonic mean over directions.", "The distance to the next band is the least at one k-point, among the states within 0.1 eV of the edge.", "A density-of-states mass is that of one band with both spins which would hold as many carriers.", "The moments are held in their order, which a real crystal may have lost at 300 K. Another order, even of nearly the same energy, can halve or double a heavy mass.", "These masses can depend strongly on the U, and with the same U two codes differed by a quarter in one of our tests. Real carriers in such a crystal may hop as small polarons, which are left out.", "Coordinates of k are in the reciprocal axes of the conventional cell.", "The remaining notes are on the crystal's structure and ground state.", "In our tests on five chlorides and bromides, the gap in r²SCAN with a U was up to 1.5 eV too narrow. We have tested no fluoride, whose gap may be several eV too narrow.", "r²SCAN+U can choose the wrong magnetic order, or give one to a crystal that really has none."], "caution": "Some of these results are doubtful; see the notes after them.", "values": {"electron_mass_mₑ": 9.5, "electron_masses_by_direction_mₑ": {"along b": 4.5, "at 6° from c": 15, "at 6° from the normal to the bc plane": 38}, "electron_density_of_states_mass_mₑ": 11, "effective_density_of_conduction_states_at_300_K_per_cm3": 8.7e+20, "conduction_bottom_at": "near k = (0.58, 0.47, −0.37)", "distance_to_the_next_conduction_band_of_its_spin_eV": 0.0, "distance_to_the_conduction_bottom_of_the_other_spin_eV": 0.7, "hole_mass_mₑ": 4.8, "hole_masses_by_direction_mₑ": {"at 2° from c": 3.2, "along b": 3.7, "at 2° from the normal to the bc plane": 24}, "hole_density_of_states_mass_mₑ": 3.2, "effective_density_of_valence_states_at_300_K_per_cm3": 1.5e+20, "valence_top_at": "zone-boundary point k = (0, 0, 0.5)", "distance_to_the_next_valence_band_of_its_spin_eV": 0.25, "distance_to_the_valence_top_of_the_other_spin_eV": 0.11}, "structure": {"cell": {"a": 10.038, "b": 6.016, "c": 5.16, "beta": 111.76}, "sites": [["Li", "4i", 0.3215, 0, 0.8619], ["Ni", "2a", 0, 0, 0], ["Ni", "4h", 0, 0.26, 0.5], ["F", "4i", 0.1154, 0, 0.744], ["F", "4i", 0.3833, 0, 0.2567], ["F", "8j", 0.1108, 0.2415, 0.252]], "relaxed_in": "r²SCAN+U (U = 2.4 eV on Ni)", "starting_structure": "a calculated one from the Alexandria database"}, "ground_state": {"method": "r²SCAN+U", "program": "dft", "energy_above_hull_meV_per_atom": 41, "magnetic_order": "ferromagnetic", "kind_of_order_is_decided_in_this_method": false}, "notes_on_the_results": {"notes": ["HSE06 puts the valence top at zone-boundary point k = (0.5, 0.5, 0), so the holes' masses may differ from these.", "The remaining notes are on the crystal's structure and ground state.", "The magnetic order is undecided, since the lowest states are too close to rank with confidence."], "on_the_method": {"known_error": "We have no test on magnets or on bands as narrow as its electrons' and holes', whose masses depend strongly on the functional and the U, and whose real carriers often hop as small polarons."}}, "run_times": {"this_property": ["r²SCAN+U single point with band energies, 6 runs (13 atoms, 252 k-points, spin-polarised): from 11 s (bands at 112 k-points) to 61 s (bands at 320 k-points) on 16 vCPUs, summing to 2.3 min.", "BoltzTraP2, band interpolation and Boltzmann transport (13 atoms, 13 bands, 400 irreducible k-points): 16 s on 4 vCPUs (AMD EPYC).", "Together these used 38 vCPU-minutes."]}}